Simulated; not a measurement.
{"formula": "BaEu6H2Si3B6O26", "space_group": "P6mm", "property": "effective masses", "method": {"name": "r²SCAN without spin–orbit coupling or phonons, as the bare bands' conductivity masses, averaged over each edge's carriers at 300 K", "program": "The DFT code and BoltzTraP2 26.3.1"}, "notes": ["A carrier's mass is the harmonic mean over directions.", "The distance to the next band is the least at one k-point, among the states within 0.1 eV of the edge.", "A density-of-states mass is that of one band with both spins which would hold as many carriers.", "Spin–orbit coupling on its heavy atoms can change the masses markedly.", "The moments are held in their order, which a real crystal may have lost at 300 K. Another order, even of nearly the same energy, can halve or double a heavy mass.", "Values are capped at 50 mₑ. A heavier mass is only rough, and the interpolation's noise can make it far too light.", "The remaining notes are on the crystal's structure and ground state.", "r²SCAN puts Eu's filled 4f levels too high, which narrows the gap of a compound of divalent Eu or closes it, and its volume can be 5% too small. It also binds trivalent Eu too weakly, by about 0.6 eV for each Eu atom beyond its usual error, in our test against measurement.", "Beside the open 4f shell of trivalent Ce, Eu or Yb, the gap in r²SCAN usually opens at the 4f levels, and was 4 to 8 times too narrow in our tests on five oxides.", "r²SCAN can choose the wrong magnetic order, or give one to a crystal that really has none."], "caution": "Some of these results are doubtful; see the notes after them.", "structure": {"cell": {"a": 10.789, "c": 4.747}, "sites": [["Ba", "1a", 0, 0, 0.0089], ["Eu", "6e", 0.2156, 0.7844, 0.0136], ["H", "2b", "1/3", "2/3", 0.4401], ["Si", "3c", 0.5, 0, 0.5693], ["B", "6d", 0.2501, 0, 0.4991], ["O", "2b", "1/3", "2/3", 0.2354], ["O", "6d", 0.2614, 0, 0.7959], ["O", "6d", 0.3797, 0, 0.3523], ["O", "6e", 0.1262, 0.8738, 0.378], ["O", "6e", 0.4281, 0.5719, 0.7596]], "relaxed_in": "r²SCAN", "starting_structure": "a measured one from the Crystallography Open Database"}, "values": {"electron_mass_mₑ": 32, "electron_masses_by_direction_mₑ": {"in the ab plane": 22, "along c": "over 50"}, "electron_density_of_states_mass_mₑ": 14, "effective_density_of_conduction_states_at_300_K_per_cm3": 1.3e+21, "conduction_bottom_at": "K", "distance_to_the_next_conduction_band_of_its_spin_eV": 0.0, "distance_to_the_conduction_bottom_of_the_other_spin_eV": 3.88, "hole_mass_mₑ": 8.7, "hole_masses_by_direction_mₑ": {"in the ab plane": 15, "along c": 4.7}, "hole_density_of_states_mass_mₑ": 6.2, "effective_density_of_valence_states_at_300_K_per_cm3": 3.8e+20, "valence_top_at": "H", "distance_to_the_next_valence_band_of_its_spin_eV": 0.0, "distance_to_the_valence_top_of_the_other_spin_eV": 0.26}, "ground_state": {"method": "r²SCAN", "program": "dft", "energy_above_hull_meV_per_atom": 0, "magnetic_order": "ferromagnetic", "kind_of_order_is_decided_in_this_method": false}, "notes_on_the_results": {"notes": ["Electrons, whose edge lies at K: 22.2 mₑ in the ab plane and 290 along c, with a harmonic mean of 32.1. Their density-of-states mass, that of one band with both spins which would hold as many carriers as all their valleys do, is 13.7 mₑ. At the edge's own wavevector, the next band of its spin lies 0.07 eV higher. Among the states within 0.1 eV of the edge, that vertical distance falls to zero. The other spin's edge lies about 3.88 eV higher.", "The gap of these bands, 0.54 eV, is well under HSE06's, 3.29, so their edges may be other states than the real ones, or have other shapes.", "A check of the slopes at some points suggests that the interpolation makes the electrons about 8% too light.", "The remaining notes are on the crystal's structure and ground state.", "Its Eu has a moment of about 6 μB, which marks it as trivalent, or nearly so. The real trivalent ion has no moment in its ground state, since its orbital moment, which is left out here, cancels its spin. r²SCAN also puts its one empty majority-spin 4f level at or just above the Fermi level, which closes any real gap or makes it far too narrow.", "The magnetic order is undecided, since the lowest states are too close to rank with confidence.", "The gap depends on the order: in r²SCAN and on the same k-points, another state, with opposed spins and no net moment, has a gap that is 0.07 eV wider."], "on_the_method": {"known_error": "We have no test on magnets or on bands as narrow as its electrons' and holes', whose masses depend strongly on the functional, and whose real carriers often hop as small polarons."}}, "run_times": {"this_property": ["r²SCAN single point with band energies, 6 runs (44 atoms, 128 k-points, spin-polarised): from 60 s (bands at 20 k-points) to 4.8 min (bands at 160 k-points) on 16 vCPUs (AMD EPYC), summing to 19 min.", "BoltzTraP2, band interpolation and Boltzmann transport (44 atoms, 30 bands, 92 irreducible k-points): 7 s on 4 vCPUs (AMD EPYC).", "Together these used 5.2 vCPU-hours."]}}